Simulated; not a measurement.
{"material": "amorphous SiO₂/largely crystalline HfO₂ with an oxide layer of Lu, at 3.6×10¹⁴ cations/cm²", "family": "thinner and thicker dipole layers between amorphous silica and largely crystalline hafnia", "design": {"dopant": "Lu", "codopant": null, "share": 50, "cations": 4}, "added_cations_1e14_per_cm2": {"Lu": 3.63}, "method": "Learned potentials made this structure. NEP89 quenched the two films, and PET-MAD relaxed them, and then, with every mass set to 25 u, melted the middle of the stack at 5000 K, held it at 3200 K for 4.5 ps, cooled it to 1400 K in 9 ps and then to 100 K, and relaxed it. r²SCAN at 500 eV (PAW, Γ point, dipole correction) then relaxed it for up to 12 steps, towards 0.12 eV/Å. Atoms tagged 0 stayed where the potentials put them, and those tagged 2 moved as one body. The undoped stacks' and crystalline oxides' values were calculated beforehand in the DFT code, with the same PAW files. A threshold shift is the vacuum step of a blank, which is the same stack with a layer of HfO₂, less this stack's. The blank's layer has as many cations as this one. What HSE06 adds to the blank is taken from a blank with eight. No cell was tested for whether bonds still join the silica to the hafnia.", "check_against_measurements": "At this dose the method failed its check. With La, Al and Y, mean shifts from the blank were 0.165 V off, where predicting no shift gives 0.166, though the three came out in the measured order. From the stack with no layer, which wasn't the check's zero, they were 0.05 V off. The measured values were interpolated or scaled from other doses, and the other elements and quantities are unchecked at this one. No measured shift was compared for Lu.", "limits": "There is no silicon channel, gate metal or fixed charge, and the layer was put at the interface by hand. The potentials have no explicit long-range electrostatics. PET-MAD's energies favour large dipoles more than r²SCAN's do, so it probably exaggerates differences between layers. The slab's free faces can set its gap. The melt's height is fixed by an assumed volume for each oxide, which the added thickness mostly repeats.", "note": "This is one small glass. Its step scatters from glass to glass by 0.6 to 1.2 V, depending on the layer, so only the mean of many is a prediction. A state's shares are as the DFT code divides it among the atoms, and another division would give other shares.", "zero_of_the_shifts": "The blank only adds HfO₂ to HfO₂, which should shift nothing, yet its vacuum step lies 0.21 ± 0.05 V from that of the stack with no layer, for an unknown cause. So the zero of these shifts is unsure by about that much, and those from the blank were mostly more negative than the measured ones. This layer's mean shift is negative from the blank and positive from the stack with no layer, so the calculation doesn't show which way it moves a threshold.", "threshold_shift_of_all_cells_V": {"mean": -0.047, "standard_error": 0.087, "cells": 128, "mean_from_the_stack_with_no_layer": 0.166}, "r2SCAN": {"vacuum_step_hafnia_less_silica_eV": -0.54, "slab_gap_eV": 4.19, "highest_filled_state_shares": {"O": 0.95, "Si": 0.0, "Hf": 0.05, "Lu": 0.0}, "lowest_empty_state_shares": {"O": 0.39, "Si": 0.0, "Hf": 0.6, "Lu": 0.0}, "threshold_shift_V": -0.152, "largest_force_left_eV_per_angstrom": 0.101, "dopants": {"Lu": {"effective_coordination_number": 4.98, "oxygen_bond_angstrom": 2.209, "share_of_its_oxygens_on_Si": 0.44, "share_of_its_oxygens_on_Hf": 0.62}}, "Si_O_Si_bridges": 43, "oxygens_on_one_Si": 10, "O_O_bonds": 0}, "structure_from_the_learned_potentials": {"cell_angstrom": [10.5, 10.5, 28.0], "elements": "O Si O O Si O O O O O O O Si Si O O Si Si O O Si O O O O O O Si Si O Si Si O Si Si Si O Si O O O Si Si O O O O O Si Si O O Si Si O O O O O O Si O O O O Si O O O O Si O O O O Hf O O Hf O O O O O O O Hf O O O O O O Hf O O O O Hf O O O Hf Hf O O Hf Hf O O O O O O O O Hf O Hf O Hf Hf O Hf O Hf O Hf O Hf Hf O Hf O O Hf O Hf Hf O O Hf O Hf O O Lu O Lu O Lu O Lu O", "tags": "1110101000100111000001001001111110110001010111110001001000010100101100101222221122111122212121221122121111222111111212221222212121112121222112111111111111", "positions_angstrom": [[4.773, 4.082, 13.07], [0.65, 5.641, 13.65], [9.608, 5.069, 13.515], [10.174, 3.996, 5.31], [9.074, 3.518, 13.4], [6.128, 1.006, 5.788], [5.768, 0.986, 10.361], [4.032, 7.667, 8.412], [0.287, 7.834, 7.626], [8.171, 8.088, 7.976], [4.483, 0.414, 12.521], [9.475, 1.37, 5.702], [5.433, 10.312, 6.683], [3.301, 4.025, 9.643], [9.862, 8.952, 9.963], [10.39, 1.216, 10.496], [9.619, 8.668, 8.376], [2.504, 10.096, 6.944], [2.319, 4.42, 5.689], [2.261, 8.677, 6.142], [0.765, 8.012, 6.082], [7.116, 7.004, 10.078], [1.303, 0.606, 6.571], [10.314, 9.224, 5.471], [8.707, 10.309, 11.927], [5.412, 8.695, 6.365], [7.575, 3.194, 5.612], [4.751, 5.223, 11.922], [5.17, 10.246, 11.219], [6.008, 6.208, 12.189], [8.132, 9.41, 13.193], [9.269, 2.429, 10.429], [0.916, 6.251, 12.151], [4.936, 7.294, 7.108], [6.786, 7.476, 11.573], [2.147, 6.314, 11.134], [6.409, 2.52, 7.915], [6.594, 1.3, 8.976], [6.242, 6.45, 7.555], [2.133, 5.077, 10.105], [8.523, 5.543, 8.534], [10.072, 10.172, 11.049], [10.264, 0.127, 6.355], [8.049, 1.704, 9.613], [2.931, 2.553, 10.158], [0.938, 9.966, 11.902], [4.674, 4.556, 10.431], [6.017, 8.901, 11.382], [9.132, 2.937, 6.019], [0.816, 5.0, 5.943], [6.099, 10.469, 8.165], [2.162, 7.684, 10.249], [6.217, 2.586, 6.289], [9.75, 4.507, 8.408], [0.891, 8.962, 16.25], [9.269, 3.171, 7.623], [0.504, 5.069, 7.541], [4.152, 6.164, 6.231], [0.719, 6.55, 5.378], [3.803, 9.661, 10.513], [3.755, 4.588, 6.462], [2.194, 1.414, 13.569], [2.544, 9.824, 8.536], [3.454, 4.271, 8.025], [3.48, 6.225, 12.056], [7.463, 6.754, 8.548], [7.986, 7.871, 12.561], [8.812, 2.942, 11.891], [3.888, 0.28, 6.542], [4.923, 3.544, 5.963], [3.162, 8.62, 9.416], [9.679, 10.195, 7.818], [1.425, 4.458, 18.718], [2.764, 2.418, 20.67], [0.039, 2.41, 20.864], [4.168, 7.659, 21.16], [2.797, 0.661, 22.621], [8.048, 0.662, 22.621], [2.381, 7.745, 15.848], [2.709, 2.679, 16.785], [0.032, 5.906, 20.869], [8.042, 4.16, 22.635], [8.834, 9.232, 16.958], [6.97, 7.079, 15.288], [1.642, 4.476, 14.185], [1.583, 0.354, 18.516], [9.415, 4.157, 21.16], [2.792, 4.158, 22.63], [0.358, 0.655, 22.679], [9.344, 5.843, 16.721], [2.756, 5.904, 20.672], [0.677, 0.867, 15.68], [8.006, 5.904, 20.674], [5.97, 6.273, 16.651], [8.015, 2.42, 20.674], [0.039, 9.404, 20.861], [6.024, 9.796, 18.191], [3.931, 7.642, 19.063], [1.506, 2.409, 22.252], [8.045, 7.657, 22.625], [9.217, 4.217, 19.088], [5.604, 7.664, 22.69], [1.81, 2.402, 18.564], [1.46, 2.593, 14.951], [9.988, 3.786, 9.843], [5.598, 4.262, 16.209], [4.168, 4.161, 21.159], [6.757, 2.412, 22.257], [5.285, 9.409, 20.868], [6.777, 9.907, 13.902], [9.054, 0.475, 18.974], [0.748, 6.898, 14.684], [9.441, 7.61, 19.082], [3.814, 9.246, 16.522], [9.424, 9.242, 14.156], [0.354, 7.658, 22.684], [3.013, 5.841, 18.509], [5.608, 0.661, 22.682], [9.42, 7.655, 21.157], [5.601, 4.16, 22.688], [7.751, 8.871, 18.564], [4.174, 0.662, 21.156], [2.793, 7.657, 22.627], [6.752, 5.91, 22.26], [5.29, 2.413, 20.867], [4.852, 2.587, 17.527], [5.282, 5.912, 20.873], [4.121, 9.578, 18.394], [2.763, 9.408, 20.671], [10.25, 5.876, 18.371], [0.04, 0.008, 17.353], [4.18, 4.106, 18.79], [1.505, 9.405, 22.252], [2.881, 8.88, 14.234], [8.015, 9.408, 20.672], [8.555, 2.418, 18.595], [0.351, 4.156, 22.686], [9.425, 0.657, 21.154], [6.755, 9.409, 22.254], [4.088, 1.141, 18.788], [6.799, 2.423, 17.78], [1.501, 5.904, 22.256], [6.806, 7.158, 18.148], [5.777, 3.257, 14.535], [10.14, 2.611, 14.154], [10.417, 2.223, 17.705], [9.083, 7.561, 15.55], [1.495, 6.788, 17.633], [4.758, 10.148, 14.586], [3.915, 6.445, 16.644], [2.511, 1.012, 11.505], [7.631, 3.398, 14.12], [0.986, 9.935, 14.131], [5.016, 1.669, 15.501]]}, "structure_after_r2SCAN": {"cell_angstrom": [10.5, 10.5, 28.0], "elements": "O Si O O Si O O O O O O O Si Si O O Si Si O O Si O O O O O O Si Si O Si Si O Si Si Si O Si O O O Si Si O O O O O Si Si O O Si Si O O O O O O Si O O O O Si O O O O Si O O O O Hf O O Hf O O O O O O O Hf O O O O O O Hf O O O O Hf O O O Hf Hf O O Hf Hf O O O O O O O O Hf O Hf O Hf Hf O Hf O Hf O Hf O Hf Hf O Hf O O Hf O Hf Hf O O Hf O Hf O O Lu O Lu O Lu O Lu O", "tags": "1110101000100111000001001001111110110001010111110001001000010100101100101222221122111122212121221122121111222111111212221222212121112121222112111111111111", "positions_angstrom": [[4.762, 4.049, 13.022], [0.617, 5.547, 13.569], [9.573, 4.984, 13.466], [10.174, 3.996, 5.31], [9.062, 3.425, 13.376], [6.128, 1.006, 5.788], [5.76, 0.995, 10.354], [4.032, 7.667, 8.412], [0.287, 7.834, 7.626], [8.171, 8.088, 7.976], [4.505, 0.39, 12.51], [9.475, 1.37, 5.702], [5.433, 10.312, 6.683], [3.304, 4.024, 9.633], [9.864, 8.93, 9.956], [10.393, 1.194, 10.44], [9.619, 8.668, 8.376], [2.504, 10.096, 6.944], [2.319, 4.42, 5.689], [2.261, 8.677, 6.142], [0.765, 8.012, 6.082], [7.081, 6.967, 10.066], [1.303, 0.606, 6.571], [10.314, 9.224, 5.471], [8.712, 10.299, 11.89], [5.412, 8.695, 6.365], [7.575, 3.194, 5.612], [4.719, 5.221, 11.911], [5.184, 10.235, 11.203], [5.951, 6.235, 12.192], [8.156, 9.372, 13.142], [9.272, 2.405, 10.399], [0.846, 6.177, 12.069], [4.936, 7.294, 7.108], [6.772, 7.46, 11.556], [2.114, 6.285, 11.105], [6.409, 2.52, 7.915], [6.594, 1.3, 8.976], [6.242, 6.45, 7.555], [2.116, 5.057, 10.067], [8.523, 5.543, 8.534], [10.076, 10.164, 11.018], [10.264, 0.127, 6.355], [8.056, 1.676, 9.585], [2.958, 2.542, 10.128], [0.948, 9.953, 11.846], [4.665, 4.581, 10.408], [6.042, 8.9, 11.332], [9.132, 2.937, 6.019], [0.816, 5.0, 5.943], [6.099, 10.469, 8.165], [2.151, 7.669, 10.236], [6.217, 2.586, 6.289], [9.75, 4.507, 8.408], [0.898, 8.842, 16.155], [9.269, 3.171, 7.623], [0.504, 5.069, 7.541], [4.152, 6.164, 6.231], [0.719, 6.55, 5.378], [3.819, 9.639, 10.5], [3.755, 4.588, 6.462], [2.216, 1.358, 13.522], [2.544, 9.824, 8.536], [3.454, 4.271, 8.025], [3.423, 6.187, 12.058], [7.463, 6.754, 8.548], [8.01, 7.841, 12.498], [8.801, 2.879, 11.86], [3.888, 0.28, 6.542], [4.923, 3.544, 5.963], [3.152, 8.609, 9.414], [9.679, 10.195, 7.818], [1.479, 4.345, 18.606], [2.82, 2.308, 20.546], [0.094, 2.299, 20.741], [4.224, 7.549, 21.036], [2.852, 0.55, 22.497], [8.104, 0.551, 22.497], [2.393, 7.625, 15.748], [2.75, 2.59, 16.683], [0.088, 5.796, 20.745], [8.098, 4.05, 22.512], [8.839, 9.147, 16.861], [6.988, 7.011, 15.198], [1.613, 4.383, 14.089], [1.69, 0.219, 18.367], [9.471, 4.046, 21.036], [2.848, 4.048, 22.506], [0.414, 0.544, 22.556], [9.406, 5.744, 16.608], [2.812, 5.793, 20.549], [0.696, 0.772, 15.602], [8.062, 5.794, 20.551], [6.009, 6.171, 16.549], [8.071, 2.31, 20.55], [0.095, 9.294, 20.737], [6.004, 9.64, 18.068], [3.976, 7.526, 18.943], [1.562, 2.298, 22.128], [8.101, 7.547, 22.502], [9.271, 4.105, 18.963], [5.66, 7.554, 22.566], [1.864, 2.298, 18.471], [1.467, 2.508, 14.908], [9.986, 3.772, 9.833], [5.623, 4.159, 16.099], [4.224, 4.05, 21.036], [6.813, 2.302, 22.133], [5.341, 9.298, 20.744], [6.798, 9.858, 13.846], [9.116, 0.37, 18.868], [0.744, 6.807, 14.591], [9.484, 7.511, 18.955], [3.777, 9.143, 16.442], [9.45, 9.19, 14.088], [0.41, 7.547, 22.561], [3.063, 5.728, 18.391], [5.664, 0.55, 22.558], [9.476, 7.545, 21.033], [5.657, 4.05, 22.565], [7.759, 8.761, 18.454], [4.23, 0.552, 21.032], [2.849, 7.547, 22.503], [6.808, 5.799, 22.136], [5.345, 2.303, 20.743], [4.906, 2.472, 17.436], [5.338, 5.802, 20.75], [4.086, 9.473, 18.313], [2.819, 9.297, 20.548], [10.295, 5.771, 18.265], [0.09, -0.109, 17.272], [4.233, 3.995, 18.685], [1.561, 9.294, 22.128], [2.902, 8.781, 14.134], [8.071, 9.297, 20.549], [8.604, 2.311, 18.481], [0.407, 4.046, 22.562], [9.481, 0.546, 21.031], [6.811, 9.299, 22.13], [4.155, 1.047, 18.687], [6.858, 2.3, 17.656], [1.557, 5.794, 22.132], [6.852, 7.025, 18.054], [5.758, 3.145, 14.444], [10.136, 2.518, 14.113], [10.491, 2.106, 17.621], [9.115, 7.482, 15.465], [1.543, 6.673, 17.527], [4.768, 10.042, 14.552], [3.951, 6.341, 16.517], [2.529, 0.989, 11.471], [7.618, 3.285, 14.086], [1.022, 9.854, 14.065], [5.036, 1.557, 15.424]]}, "run_times": ["melt and quench of 2 cells with the learned potential PET-MAD, 64 runs (154 atoms): 1,735 to 4,875 s each on 4 vCPUs (AMD EPYC, Intel Xeon).", "r²SCAN relaxation, 128 runs (154 atoms): 93 to 988 s each on 16 vCPUs (AMD EPYC, Intel Xeon).", "HSE06 single point, 4 runs (154 atoms): 385 to 633 s each on 16 vCPUs (AMD EPYC, Intel Xeon)."]}